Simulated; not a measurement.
{"formula": "CeHBrCl", "space_group": "P6_3mc", "property": "a calculation that gave no result", "of": {"calculation": "an absorption spectrum", "settings": {"gap": "HSE06", "wavelength": 589, "thickness": 500}}, "method": {"name": "an absorption spectrum, for the crystal as relaxed in r²SCAN+rVV10", "program": "dft"}, "notes": ["The remaining notes are on the crystal's structure and ground state.", "r²SCAN leaves the 4f electron of trivalent Ce at the Fermi level, which can make an insulator a metal. A partly filled 4f shell has several states in r²SCAN, and a calculation can end in one that is up to 0.1 eV per atom above the lowest.", "r²SCAN+rVV10 can choose the wrong magnetic order, or give one to a crystal that really has none."], "caution": "The crystal's structure or ground state is in some doubt; see the notes after the results.", "structure": {"cell": {"a": 4.002, "c": 13.402}, "sites": [["Ce", "2a", 0, 0, 0], ["H", "2b", "1/3", "2/3", 0.0015], ["Br", "2b", "1/3", "2/3", 0.6465], ["Cl", "2b", "1/3", "2/3", 0.3697]], "relaxed_in": "r²SCAN+rVV10", "starting_structure": "a calculated one from the Open Quantum Materials Database"}, "ground_state": {"method": "r²SCAN+rVV10", "program": "dft", "energy_above_hull_meV_per_atom": 0, "magnetic_order": "antiferromagnetic", "kind_of_order_is_decided_in_this_method": false}, "notes_on_the_results": {"notes": ["The electrons settled in another state when the spectrum was calculated.", "The remaining notes are on the crystal's structure and ground state.", "The magnetic order is undecided, since the states that were compared may fill their orbitals differently.", "Relaxing the crystal in its magnetic order failed or led to another order, so its structure is not its own minimum.", "A distortion to a lower symmetry strains the crystal by up to 0.4% and shifts atoms by up to 0.02 Å, which is averaged out in the structure that is given.", "Beside the open 4f shell of trivalent Ce, the gap in r²SCAN+rVV10 usually opens at the 4f levels, and one of this size was typically a third of HSE06's in our tests."]}, "run_times": {"this_calculation": ["r²SCAN+rVV10 single point with independent-particle optics (16 atoms, 112 k-points, 117 empty bands, k·p interpolation between the k-points, spin-polarised): 14 min on 16 vCPUs (AMD EPYC)."]}}